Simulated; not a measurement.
{"formula": "Tl6PuO12", "space_group": "R-3", "property": "magnetic ground state among collinear orders", "method": {"name": "r²SCAN", "program": "dft", "known_error": "On compounds of Ce, Yb and the actinides in our tests, it told rightly whether a magnet has a net moment or is an antiferromagnet in 29 of 41, and gave moments to 30 of 43 that have no magnetic order."}, "notes": ["The moments are spins alone, and a site's is that within a sphere whose radius is about 0.4 of its atom's shortest bond.", "A label such as O2 counts that element's sites, in the structure's order.", "The values with spin–orbit coupling rest on a further run, with no atom moved and the spins started along c. All the others leave it out. A small change in an actinide's spin doesn't show that the coupling matters little.", "The polarisation is averaged over about 0.1 eV.", "A partly filled 5f shell has several states in r²SCAN, and a calculation can end in one that is up to 0.1 eV per atom above the lowest, with another gap and another ranking of the magnetic orders.", "The moments on plutonium are the spins alone, without the orbital moment, which opposes the spin and is usually as large or larger. The real moments on plutonium, and their order, may be quite different, or they may vanish.", "r²SCAN can give a metal moments that are too large, or that the real one lacks, and can choose the wrong order."], "caution": "Some of these results are doubtful; see the notes after them.", "structure": {"cell": {"a": 9.925, "c": 9.604}, "sites": [["Tl", "18f", 0.035, 0.25, 0.6455], ["Pu", "3a", 0, 0, 0], ["O", "18f", 0.0174, 0.2221, 0.3965], ["O", "18f", 0.0234, 0.1785, 0.8821]], "relaxed_in": "r²SCAN", "starting_structure": "a calculated one from the Alexandria database"}, "values": {"magnetic_order": "ferromagnetic", "kind_of_order_is_decided_in_this_method": false, "net_moment_μB_per_formula_unit": 1.2, "magnetisation_T": 0.051, "site_moments_μB": {"Pu": 1.3, "O2": -0.07}, "spin_polarisation_at_fermi_level_percent": 5, "with_spin_orbit": {"sizes_of_spin_moments_μB": {"Pu": 1.18}, "net_spin_moment_μB_per_formula_unit": 1.18}, "without_it_on_the_same_k_points": {"sizes_of_spin_moments_μB": {"Pu": 1.29}, "net_spin_moment_μB_per_formula_unit": 1.21}, "list_of_orders": [{"order": "spins opposed in 1/3 of the Pu–Pu pairs at 6.56 Å", "energy_meV_per_magnetic_atom": -2.8}, {"order": "parallel spins", "energy_meV_per_magnetic_atom": 0}, {"order": "spins opposed in all of the Pu–Pu pairs at 6.56 Å", "energy_meV_per_magnetic_atom": 3.9}, {"order": "spins opposed in 2/3 of the Pu–Pu pairs at 6.56 Å", "energy_meV_per_magnetic_atom": 5.6}]}, "ground_state": {"method": "r²SCAN", "program": "dft", "energy_above_hull_meV_per_atom": 37}, "notes_on_the_results": {"notes": ["By their coarse meshes of k-points, the list's energies can be several meV off.", "The magnetic order is undecided, since the lowest states are too close to rank with confidence. One of them has opposed spins and no net moment, and the values are for another.", "This is the lowest state found from five collinear starts. The list's distances and energies, per Pu, are from rougher runs with fewer k-points, on the structure relaxed from parallel spins. With the full k-points, and relaxed only where that promised a gain, the best other state lies 3.5 meV per Pu higher. The list leaves out the state without moments, which lies at +455.", "The ground state's Fermi level lies about 1.3 eV above a gap of about 0.5 eV, with 1 electron between them for every 19 atoms. r²SCAN puts the filled 5f levels of plutonium too high and the empty ones too low, which can close a gap, and then makes its magnetic order and spin polarisation unreliable. Such salts are usually insulators, so the real crystal may well have a gap.", "Spin–orbit coupling takes the ground state's density of states at the Fermi level from 0.08 to 0.22 per eV per atom."]}}